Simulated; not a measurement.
{"formula": "CaAu4Zn2", "space_group": "I4/mmm", "property": "optical response and colour of a metal", "method": {"name": "r²SCAN", "program": "dft", "known_error": "In our tests on 21 metals, its reflectance near 633 nm missed the measured one by 4 percentage points in the median, but by 19 to 28 in copper, TiN and AuAl₂, and in an earlier test by 38 in VN."}, "notes": ["The spectrum is that of independent particles, without local fields or spin–orbit coupling. The free electrons' damping isn't calculated, but taken as 0.1 eV. The transitions between bands are smeared by 0.1 eV, and their lifetimes, which would smooth peaks and dips, are left out.", "A reflectance is a flat surface's at normal incidence, and the colour is that of its mirror reflection in daylight. They and ε are means over polarisations. The film is free-standing and has that mean ε, and the sunlight is AM1.5G. The sphere is far smaller than the wavelength, and a value for a range is a mean over photon energy.", "r²SCAN puts the filled d bands of Au too high, so any transitions from them begin too low, in a true metal by some tenths of an eV.", "The lowest plasmon is taken as the first energy at which ε₁ rises through zero with an ε₂ under 2, or under 5 if that zero is sharp."], "values": {"unscreened_plasma_energy_of_free_electrons_eV": 5.85, "polarisation_of_plasmon_and_onset": "none, as they are those of the mean ε", "lowest_plasmon_eV": null, "interband_onset_eV": null, "reflectance_percent": {"450 nm": 67, "550 nm": 70, "633 nm": 72, "650 nm": 71}, "permittivity_at_633_nm": {"ε1": -17, "ε2": 23}, "interband_ε2": {"0.5 eV": 36, "0.75 eV": 35, "1 eV": 33, "1.25 eV": 28, "1.5 eV": 28, "2 eV": 21, "3 eV": 6.5, "5 eV": 5.0}, "plasmonic_quality_−ε1/ε2_at_633_nm": 0.72, "colour_CIELAB": {"L*": 87, "a*": 0, "b*": 4, "C*": 4}, "sunlight_absorbed_by_an_opaque_piece_percent": 30, "daylight_through_a_10_nm_film_percent": 24, "width_of_hyperbolic_range_eV": 0.0, "absorption_of_a_small_sphere_in_water_um2_per_um3": {"400 to 700 nm": 20, "700 to 1350 nm": 4.3}, "mean_interband_ε2_from_800_to_2500_nm": 31}, "structure": {"cell": {"a": 6.94, "c": 5.306}, "sites": [["Ca", "2a", 0, 0, 0], ["Au", "8h", 0.2994, 0.2994, 0], ["Zn", "4d", 0, 0.5, 0.25]], "relaxed_in": "r²SCAN", "starting_structure": "a calculated one, made by putting other elements into a structure from the Materials Project or the Crystallography Open Database and relaxing it with the learned potential PET-OMat"}, "ground_state": {"method": "r²SCAN", "program": "dft", "energy_above_hull_meV_per_atom": 0, "magnetic_order": "none"}, "notes_on_the_results": {"notes": ["The free electrons' plasma energy is 5.85 eV (5.8 across c and 5.9 along c). The mean ε₁ first rises through zero at 7.65 eV, but with an ε₂ of 2.8 that is too damped to count as a plasmon. With such a loss a zero counts only if its width is under a fifth of its energy, and this one's width is 4.20 eV. The mean ε has no plasmon up to 22 eV.", "The mean ε₂ of the transitions between bands is already over 1 at 0.3 eV, the lowest energy that is looked at, so no onset is given.", "At 633 nm, depending on the polarisation, it reflects 73% across c and 70% along c, a contrast of 3 points.", "The absorption of a small sphere of it in water has no strong, clear peak between 0.5 and 5 eV, but rises to 100 μm² per μm³ by 5 eV. The sphere's plasmon needs ε₁ near −3.5 and a small ε₂.", "From 7.46 eV to 7.75 eV, ε₁ is negative for one polarisation and positive for another, and that is the widest of several such stretches. But to count as hyperbolic it has to be larger in size than ε₂ in both, and no such range is 0.05 eV wide. Within that stretch it comes nearest at 7.60 eV, where ε is −0.21 + 2.8i across c and 0.21 + 2.7i along c."]}, "run_times": {"this_property": ["r²SCAN single point with independent-particle optics (7 atoms, 8×8×8 k-mesh, 43 empty bands): 10 min on 4 vCPUs (AMD EPYC)."]}}